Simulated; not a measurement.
{"series": "MoCl5*, on the clean faces of conductors", "what_changes": "the face", "about": "These values are gathered from the members' own records, and the series may have further members that aren't given here. A pair of members is compared in the methods that have both. The methods disagree on it if two put it in opposite orders, each by more than any stated margin, and it's otherwise too close to tell if one is within that margin. Signs are counted likewise. A percentage is null where the mean size is within the margin. Agreement between methods doesn't show that they're right.", "quantities": [{"quantity": "the energy of MoCl5(g) → MoCl5*, in eV", "methods_and_checks": ["Plane-wave PAW DFT. rev-vdW-DF2 made the structures and vibrations, from starts that learned potentials proposed, and r²SCAN+rVV10, optB88-vdW and RPBE are single points on those structures. optB88-vdW is close kin to rev-vdW-DF2, so their agreement shows little, and RPBE has no dispersion, so it binds large fragments too weakly. A star marks what is adsorbed. Each fragment is alone in its cell on a clean face, where a film that grows is crowded and rough. Energies are electronic, with no zero-point energy unless they say so. Against 9 binding energies of H, O and small molecules on Ru, Rh and Ir, derived from measurements, the mean absolute error was 0.33 eV (29% of the mean size) in rev-vdW-DF2, 0.49 (43%) in r²SCAN+rVV10, 0.33 (29%) in optB88-vdW and 0.29 (25%) in RPBE. In rev-vdW-DF2, all of them were too strong. RPBE's error is mostly that of NH₃ and two alkanes, which it binds too weakly or not at all. In rev-vdW-DF2, 7 differences between them of over 0.2 eV (0.61 on average) were 25% off, and 100% had the right sign. So rev-vdW-DF2 missed our pass mark (0.2 eV and 25%, with differences under 50% off and 85% right in sign). Trends between faces are barely tested. No measured case had a halogen, a precursor or a large ligand, or was on Mo or a compound. In all 26 whole reactions that were checked against tabulated enthalpies (of metal halides, carbonyls and RuO₄), all four methods put the way from the gaseous precursor to the film too far uphill, by a mean 1.6 to 1.9 eV a molecule (47% to 57% of the mean size). Their spread doesn't show this error, and how it's shared among the steps is unknown."], "members": [{"member": "Mo(110)", "note": "In DFT 2 of its 4 starts didn't stay whole, and the lowest of those became MoCl* + 4 Cl*, so this minimum may be a high and short-lived one, whose energy is no guide to how strongly the face binds it.", "rev-vdW-DF2": -6.33, "r²SCAN+rVV10": -6.95, "optB88-vdW": -6.17, "RPBE": -4.09}, {"member": "Mo(111)", "note": "In DFT 2 of its 3 starts didn't stay whole, and the lowest of those became MoCl* + 4 Cl*, so this minimum may be a high and short-lived one, whose energy is no guide to how strongly the face binds it.", "rev-vdW-DF2": -6.95, "r²SCAN+rVV10": -7.53, "optB88-vdW": -6.86, "RPBE": -4.98}, {"member": "Mo(321)", "note": "In DFT 2 of its 6 starts didn't stay whole, and the lowest of those became MoCl* + 4 Cl*, so this minimum may be a high and short-lived one, whose energy is no guide to how strongly the face binds it.", "rev-vdW-DF2": -7.03, "r²SCAN+rVV10": -7.63, "optB88-vdW": -6.9, "RPBE": -4.84}, {"member": "Mo₃Si(110)", "rev-vdW-DF2": -3.71, "r²SCAN+rVV10": -3.9, "optB88-vdW": -3.64, "RPBE": -2.01}, {"member": "Mo₅Si₃(110)", "rev-vdW-DF2": -3.91, "r²SCAN+rVV10": -4.12, "optB88-vdW": -3.77, "RPBE": -1.95}, {"member": "hexagonal MoSi₂(10-11)", "note": "It moves an atom of the slab by 0.99 Å, so it doesn't simply lie on the face as that was cut.", "rev-vdW-DF2": -3.06, "r²SCAN+rVV10": -3.48, "optB88-vdW": -3.0, "RPBE": -1.14}, {"member": "tetragonal MoSi₂(110)", "rev-vdW-DF2": -5.8, "r²SCAN+rVV10": -6.05, "optB88-vdW": -5.74, "RPBE": -3.82}, {"member": "tetragonal MoSi₂(112)", "note": "In DFT 2 of its 5 starts didn't stay whole, and the lowest of those became MoCl* + 4 Cl*, so this minimum may be a high and short-lived one, whose energy is no guide to how strongly the face binds it.", "rev-vdW-DF2": -3.49, "r²SCAN+rVV10": -3.75, "optB88-vdW": -3.44, "RPBE": -1.91}, {"member": "β-Mo₂N(001)", "note": "It has a moment in r²SCAN+rVV10 that differs from rev-vdW-DF2's by over 2 μB, so that energy may include the slab's own magnetism.", "rev-vdW-DF2": -6.74, "r²SCAN+rVV10": -7.54, "optB88-vdW": -6.73, "RPBE": -4.72}], "agreement": {"margin": 0.05, "all methods but RPBE": {"on_each_member's_sign": {"agree": 9, "disagree": 0}, "on_each_pair's_order": {"agree": 34, "disagree": 0, "too_close_to_tell": 2}}, "all methods": {"on_each_member's_sign": {"agree": 9, "disagree": 0}, "on_each_pair's_order": {"agree": 32, "disagree": 2, "too_close_to_tell": 2}}, "r²SCAN+rVV10 against rev-vdW-DF2": {"on_each_member's_sign": {"agree": 9, "disagree": 0}, "on_each_pair's_order": {"agree": 35, "disagree": 0, "too_close_to_tell": 1}, "mean_difference": -0.437, "mean_absolute_difference_as_percent_of_the_mean_size": 8.4, "mean_absolute_difference_in_changes_between_members_as_percent_of_their_mean_size": 13.5}, "optB88-vdW against rev-vdW-DF2": {"on_each_member's_sign": {"agree": 9, "disagree": 0}, "on_each_pair's_order": {"agree": 35, "disagree": 0, "too_close_to_tell": 1}, "mean_difference": 0.0856, "mean_absolute_difference_as_percent_of_the_mean_size": 1.6, "mean_absolute_difference_in_changes_between_members_as_percent_of_their_mean_size": 3.0}, "RPBE against rev-vdW-DF2": {"on_each_member's_sign": {"agree": 9, "disagree": 0}, "on_each_pair's_order": {"agree": 33, "disagree": 2, "too_close_to_tell": 1}, "mean_difference": 1.95, "mean_absolute_difference_as_percent_of_the_mean_size": 37.3, "mean_absolute_difference_in_changes_between_members_as_percent_of_their_mean_size": 12.5}}}]}